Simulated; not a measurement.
{"formula": "Rb3CdF6", "space_group": "P2_1/c", "property": "relaxed structure and formation energy", "method": {"name": "r²SCAN", "program": "dft", "known_error": "On oxides and halides in our tests, it missed measured formation enthalpies by 0.07 eV per atom and volumes by 1% on average. Its competing phases and elements may have used any of our builds. Put on one zero, their energies agreed within 0.13 meV per atom in nine of ten, but about one magnetic run in fifty ended in another state."}, "notes": ["A learned potential took the relaxation's first steps, and DFT finished it. No distortion of lower symmetry was looked for, except any that an order of spins or orbitals brings, so the crystal may be unstable against one.", "The hull is built from a list of measured and predicted phases of these elements, in the same method. Most of those were relaxed by a learned potential and then loosely by DFT, which in a few left the potential's cell as it was.", "The states at the Fermi level are averaged over about 0.1 eV.", "A label such as Rb1 counts that element's sites, in the structure's order.", "The formation energy is relative to bcc Rb, hcp Cd and F₂ molecules.", "Our list of phases has no other structure of this formula, so none was compared.", "Without a U, r²SCAN can turn an insulating oxide or halide with moments into a metal.", "r²SCAN can give a metal moments that are too large, or that the real one lacks, and can choose the wrong order."], "caution": "Some of these results are doubtful; see the notes after them.", "values": {"formation_energy_eV_per_atom": -2.517, "energy_above_hull_meV_per_atom": 28, "cohesive_energy_eV_per_atom": 3.38, "band_gap_eV": 0.0, "states_at_fermi_level_per_eV_per_atom": 0.83, "unenhanced_sommerfeld_coefficient_mJ_per_K2_per_mol_of_atoms": 1.96, "density_g_per_cm3": 3.99, "volume_Å3_per_atom": 20.07, "magnetic_order": "ferromagnetic", "kind_of_order_is_decided_in_this_method": false, "net_moment_μB_per_formula_unit": 1.0, "dimensions_of_bonding": 3, "is_polar": false, "nearest_neighbours_Å": {"Cd–F": 2.13, "Rb–F": 2.68}, "neighbours": {"Rb1": "6 F (4 at 2.68 and 2 at 2.72 Å) [RbF₆ octahedron, angles 85 to 95°]", "Rb2": "8 F at 2.80 to 3.37 Å [1 more F at 3.83 Å]", "Cd": "6 F (4 at 2.13 and 2 at 2.16 Å) [CdF₆ octahedron]", "F1": "1 Cd at 2.13 Å and 4 Rb at 2.68 to 3.26 Å", "F2": "1 Cd at 2.16 Å and 4 Rb (3 at 2.72 to 2.99 and 1 at 3.37 Å)", "F3": "1 Cd at 2.13 Å and 3 Rb (1 at 2.68, 1 at 2.80 and 1 at 2.83 Å)"}, "shortest_distances_of_other_pairs_Å": {"Rb–Rb": 3.79, "Rb–Cd": 3.8}, "lowest_mixture_of_other_formulas": [{"formula": "Rb2CdF4", "space_group": "I4/mmm", "share_of_atoms": 0.7, "formation_energy_eV_per_atom": -2.763, "structure_is_by_analogy": true}, {"formula": "RbF2", "space_group": "I4/mmm", "share_of_atoms": 0.3, "formation_energy_eV_per_atom": -2.038, "structure_is_from": "Alexandria"}], "energy_above_that_mixture_meV_per_atom": 28}, "structure": {"cell": {"a": 6.467, "b": 6.742, "c": 11.256, "beta": 125.13}, "sites": [["Rb", "2a", 0, 0, 0], ["Rb", "4e", 0.2322, 0.053, 0.7491], ["Cd", "2d", 0.5, 0, 0.5], ["F", "4e", 0.1909, 0.1783, 0.4561], ["F", "4e", 0.2655, 0.739, 0.4384], ["F", "4e", 0.3797, 0.0438, 0.2816]], "relaxed_in": "r²SCAN", "before_relaxation": {"source": "a calculated one from the Alexandria database", "space_group": "P2_1/c", "cell": {"a": 6.593, "b": 6.857, "c": 11.467, "beta": 125.02}, "sites": [["Rb", "2a", 0, 0, 0], ["Rb", "4e", 0.2321, 0.0512, 0.7474], ["Cd", "2d", 0.5, 0, 0.5], ["F", "4e", 0.1876, 0.1775, 0.455], ["F", "4e", 0.265, 0.7387, 0.4358], ["F", "4e", 0.3831, 0.049, 0.2812]]}}, "notes_on_the_results": {"notes": ["The relaxed crystal is itself among the listed phases, one from Alexandria.", "The magnetic order is undecided, since the lowest states are too close to rank with confidence."]}, "run_times": {"relaxation_and_ground_state": ["The learned potential PET-MAD, first guess at the structure, which DFT may not use (20 atoms): 12 s on 4 vCPUs (Intel Xeon).", "r²SCAN single point, 2 runs (20 atoms): 24 s (54 k-points, light settings) and 29 s (24 k-points, spin-polarised) on 4 vCPUs (Intel Xeon).", "r²SCAN single point, 15 runs (spin-polarised): from 5 s (20 atoms, 60 k-points, light settings) to 3.2 min (40 atoms, 120 k-points) on 16 vCPUs, summing to 10 min.", "r²SCAN relaxation (20 atoms, 96 k-points, spin-polarised, 5 steps): 38 s on 16 vCPUs (Intel Xeon).", "r²SCAN single point with band energies, 2 runs (20 atoms, 240 k-points, spin-polarised): 24 s (bands at 39 k-points) and 32 s (bands at 180 k-points) on 16 vCPUs (AMD EPYC).", "Together these used 3.2 vCPU-hours."]}}